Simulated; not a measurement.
{"material": "Hf0.5Zr0.5O2 with Sr on 3.12% of the cation sites and compensating vacancies on 1.56% of the O sites, stress-free", "series": ["Fluorite oxides with 1 Sr on cation sites and 1 anion vacancy, in a cell of 32 formula units, stress-free: the host changes", "Hf0.5Zr0.5O2 with 1 X on cation sites and 1 anion vacancy, in a cell of 32 formula units, stress-free: the element X changes", "Hf0.5Zr0.5O2 with n Sr on cation sites and n anion vacancies, in a cell of 32 formula units, stress-free: the number n changes"], "method": "Plane-wave PAW DFT in our DFT code, with static nuclei, in a neutral periodic cell of 32 formula units, Zr16Hf15SrO63. Structures were searched with the learned potential PET-MAD, which also proposed the steps, and relaxed on r²SCAN+rVV10's forces at the k-point (¼, ¼, ¼). Values in r²SCAN, PBEsol and LDA are each relaxed again in that functional, on its own lattice, and HSE06's are single points on the r²SCAN+rVV10 structures. Energies, gaps and charges are taken on four k-points that include Γ, after a search for lower electronic states, which also tries spin in the main method, and in the others if the gap is narrow. A gap is between the last filled and the first empty level there, a defect's included. The smooth cutoff is centred at 570 eV, or 510 eV in HSE06. The cell's edges are free and its angles held. The polar phase's long axis is a, its polar and spacer layers alternate along b, and its polar axis is c. Space groups are those of the pure oxides. The starting state was tested for a plateau by relaxing its atoms further, towards 0.001 eV/Å, and then its cell if they moved, and any fall of over 0.5 meV per formula unit was kept. The reversed states and any minimum on a route weren't tested so. The cations are in one fixed quasi-random arrangement. Coordinations are Hoppe's effective ones, with their weighted bond lengths. The dopants' and vacancies' sites aren't searched again in the reversed state, so it can differ in energy. Uniform reversal is a climbing elastic band on which the rows of anions along c are held in step, as is the ions' net shift along a and b. The atoms are otherwise free. A barrier is its top over the starting state. That top wasn't tested for a second unstable direction, so a lower way may lie beside it. The polarisation is half the charge that a reversal moves along c, by Berry phases. Those phases, and the images' and the reversed state's energies, are at (¼, ¼, ¼). The steepest slope is the field along c at which the band's own path would run downhill throughout. Nothing is relaxed in a field, so it only estimates the intrinsic coercive field. Real films switch by nuclei and moving walls, at lower fields. The free path holds no atoms, and its barrier depends on the cell's size. It was searched with PET-MAD, on which its way between the saddles rests. The other methods have only the saddle that is highest in the main one.", "known_errors": ["The checks against measurements give mean differences, for r²SCAN+rVV10 unless another method is named. Our marks were set beforehand. A value's is in brackets, and changes between compositions or stresses have to be within 50% of their size, with 80% going the right way.", "The polarisation by the tetragonal route, against spontaneous ones inferred from Y-doped HfO2 films: 12% off on 3 values (mark 20%). This met our marks.", "That polarisation, against √3 times the remanent one of (111) HfO2 films with Ce, Y or Zr: 2.1 times as large on 5 values (mark 20%); the changes are 46% off; 2 of 2 go the right way. This missed our marks. A remanent value counts only the part of a film that is polar and switches.", "The steepest slope of a uniform reversal's energy against its polarisation, on the route where it's least, against the coercive fields along c of (111) HfO2 films with Ce, Y or Zr: 7.7 times as large on 5 values (mark 50%). This missed our marks. Films switch by nuclei and moving walls.", "Barriers have no measured values. Other dopants weren't checked, nor the effects of vacancies or strain.", "VASP's r²SCAN+rVV10 differs by 4% on 22 barriers (of 74 meV per formula unit on average).", "In undoped crystals, on 24 barriers (of 106 meV per formula unit on average), the differences from the RPA are 5% for r²SCAN+rVV10, 7% for r²SCAN, 5% for PBEsol, 9% for LDA and 12% for HSE06.", "The free path is searched twice, the second time harder, and the lower sound one is kept. ", "Our DFT code warns that the Berry phases' mesh is coarse, but 2×2×4 k-points changed 15 polarisations by 0.3% at most.", "Another quasi-random arrangement of the dopants changed 48 uniform barriers by 11% on average, and 37 meV per formula unit at most."], "starting_state": {"r²SCAN+rVV10": {"a_b_c_A": [5.262, 5.046, 5.087], "volume_per_cation_site_A3": 33.77, "by_element": {"Sr": {"coordination": 6.3, "bond_A": 2.44, "bader_charge_e": 1.59}, "Hf": {"coordination": 6.7, "bond_A": 2.129, "bader_charge_e": 2.73}, "Zr": {"coordination": 6.6, "bond_A": 2.143, "bader_charge_e": 2.69}, "O": {"coordination": 3.4, "bond_A": 2.137, "bader_charge_e": -1.36}}, "mean_anion_shifts_from_fluorite_A": {"tetragonal_along_a": 0.347, "polar_along_c": 0.28, "antipolar_along_c": 0.277}}, "gap_eV": {"r²SCAN+rVV10": 4.05, "HSE06": 5.16}}, "uniform_reversal": {"by the tetragonal structure": {"motion": "The threefold oxygens go back through their fluorite sites, and the same layers end polar.", "barrier_meV_per_formula_unit": {"r²SCAN+rVV10": 55.3, "PBEsol": 52.2, "LDA": 49.0, "HSE06": 50.7}, "polarisation_uC_per_cm2": {"r²SCAN+rVV10": 48.4, "r²SCAN": 46.8, "PBEsol": 49.2, "LDA": 51.0}, "steepest_slope_as_a_field_there_and_back_MV_per_cm": {"r²SCAN+rVV10": [10.8, 7.9], "PBEsol": [10.3, 8.2], "LDA": [9.6, 7.5]}, "reversed_state's_energy_meV_per_formula_unit": {"r²SCAN+rVV10": 29.7, "r²SCAN": 27.8, "PBEsol": 26.0, "LDA": 27.2}, "no_field": "In r²SCAN the band takes another way, or is too irregular for one.", "r²SCAN+rVV10": {"tetragonal_minimum": "yes", "anions'_mean_travel_against_the_cations_A": 0.528, "effective_charge_of_an_anion_over_that_travel_e": -1.96, "images": {"charge_switched_uC_per_cm2": [0.0, 6.0, 12.2, 19.8, 30.2, 35.3, 42.9, 55.2, 65.7, 73.1, 82.9, 90.3, 96.9], "energy_meV_per_formula_unit": [0.0, 5.9, 19.4, 34.1, 41.7, 40.5, 38.1, 42.8, 51.9, 55.2, 47.7, 35.6, 29.7], "largest_force_left_eV_per_A": 0.02}}, "top": {"r²SCAN+rVV10": {"a_b_c_A": [5.229, 5.088, 5.094], "volume_per_cation_site_A3": 33.88, "by_element": {"Sr": {"coordination": 6.7, "bond_A": 2.415, "bader_charge_e": 1.59}, "Hf": {"coordination": 6.3, "bond_A": 2.12, "bader_charge_e": 2.73}, "Zr": {"coordination": 6.4, "bond_A": 2.14, "bader_charge_e": 2.69}, "O": {"coordination": 3.2, "bond_A": 2.134, "bader_charge_e": -1.36}}, "mean_anion_shifts_from_fluorite_A": {"tetragonal_along_a": 0.296, "polar_along_c": -0.111, "antipolar_along_c": -0.092}}, "gap_eV": {"r²SCAN+rVV10": 4.3, "HSE06": 5.42}}}, "with the layers changing roles": {"motion": "The spacer layers turn polar as the polar ones turn into spacers. Halfway is the Pbcn structure, or the tetragonal one where the antipolar shift vanishes.", "barrier_meV_per_formula_unit": {"r²SCAN+rVV10": 56.9, "r²SCAN": 55.2, "PBEsol": 53.9, "LDA": 52.2, "HSE06": 53.2}, "polarisation_uC_per_cm2": {"r²SCAN+rVV10": 48.9, "r²SCAN": 47.1, "PBEsol": 49.5, "LDA": 51.7}, "steepest_slope_as_a_field_there_and_back_MV_per_cm": {"r²SCAN+rVV10": [11.0, 10.3], "r²SCAN": [10.9, 10.1], "PBEsol": [10.9, 10.1], "LDA": [10.4, 9.4]}, "reversed_state's_energy_meV_per_formula_unit": {"r²SCAN+rVV10": 20.2, "r²SCAN": 18.3, "PBEsol": 19.5, "LDA": 21.9}, "antipolar_shift_near_halfway_A": {"r²SCAN+rVV10": 0.03, "r²SCAN": 0.02, "PBEsol": 0.02, "LDA": 0.02}, "r²SCAN+rVV10": {"anions'_mean_travel_against_the_cations_A": 0.534, "effective_charge_of_an_anion_over_that_travel_e": -1.96, "images": {"charge_switched_uC_per_cm2": [0.0, 5.5, 17.5, 24.1, 34.7, 39.4, 48.6, 59.1, 67.0, 71.2, 80.8, 86.6, 92.3, 97.8], "energy_meV_per_formula_unit": [0.0, 5.1, 16.9, 31.1, 42.8, 49.1, 48.7, 46.5, 50.4, 55.9, 56.7, 48.4, 36.4, 25.1, 20.2], "largest_force_left_eV_per_A": 0.06}}, "top": {"r²SCAN+rVV10": {"a_b_c_A": [5.227, 5.088, 5.092], "volume_per_cation_site_A3": 33.86, "by_element": {"Sr": {"coordination": 6.8, "bond_A": 2.427, "bader_charge_e": 1.59}, "Hf": {"coordination": 6.3, "bond_A": 2.122, "bader_charge_e": 2.73}, "Zr": {"coordination": 6.3, "bond_A": 2.138, "bader_charge_e": 2.69}, "O": {"coordination": 3.2, "bond_A": 2.134, "bader_charge_e": -1.36}}, "mean_anion_shifts_from_fluorite_A": {"tetragonal_along_a": 0.293, "polar_along_c": -0.1, "antipolar_along_c": 0.103}}, "gap_eV": {"r²SCAN+rVV10": 4.3, "HSE06": 5.42}}}, "across the cation planes": {"motion": "The threefold oxygens go on through a plane of cations, by the Pbcm structure. That moves charge the opposite way to the other two routes.", "barrier_meV_per_formula_unit": {"r²SCAN+rVV10": 145.7, "r²SCAN": 157.4, "PBEsol": 148.1, "LDA": 145.0, "HSE06": 174.7}, "polarisation_uC_per_cm2": {"r²SCAN+rVV10": 65.2, "r²SCAN": 66.4, "PBEsol": 65.1, "LDA": 65.0}, "steepest_slope_as_a_field_there_and_back_MV_per_cm": {"r²SCAN+rVV10": [16.5, 16.7], "r²SCAN": [17.2, 17.5], "PBEsol": [16.9, 17.3], "LDA": [17.5]}, "reversed_state's_energy_meV_per_formula_unit": {"r²SCAN+rVV10": 0.8, "r²SCAN": 0.8, "PBEsol": 0.6, "LDA": 0.5}, "r²SCAN+rVV10": {"anions'_mean_travel_against_the_cations_A": 0.69, "effective_charge_of_an_anion_over_that_travel_e": -2.02, "images": {"charge_switched_uC_per_cm2": [0.0, 7.6, 17.2, 30.2, 46.8, 65.4, 84.2, 100.8, 113.5, 122.9, 130.4], "energy_meV_per_formula_unit": [0.0, 7.8, 34.5, 79.2, 125.3, 145.4, 125.1, 79.3, 35.2, 8.4, 0.8], "largest_force_left_eV_per_A": 0.06}}, "top": {"r²SCAN+rVV10": {"a_b_c_A": [5.293, 4.998, 4.991], "volume_per_cation_site_A3": 33.01, "by_element": {"Sr": {"coordination": 6.1, "bond_A": 2.456, "bader_charge_e": 1.59}, "Hf": {"coordination": 6.2, "bond_A": 2.116, "bader_charge_e": 2.72}, "Zr": {"coordination": 6.0, "bond_A": 2.121, "bader_charge_e": 2.67}, "O": {"coordination": 3.0, "bond_A": 2.108, "bader_charge_e": -1.35}}, "mean_anion_shifts_from_fluorite_A": {"tetragonal_along_a": 0.355, "polar_along_c": 0.615, "antipolar_along_c": 0.615}}, "gap_eV": {"r²SCAN+rVV10": 3.9, "HSE06": 4.97}}}}, "easiest_uniform_route": {"r²SCAN+rVV10": "by the tetragonal structure or with the layers changing roles (within 2 meV)", "PBEsol": "by the tetragonal structure or with the layers changing roles (within 2 meV)", "LDA": "by the tetragonal structure", "HSE06": "by the tetragonal structure"}, "lowest_free_path_found": {"search": "PET-MAD relaxed 14 paths, towards 3 reversed states. The one that was kept, by its r²SCAN+rVV10 top, began as the route by the tetragonal structure, taken as a moving front. It has 2 high summits in PET-MAD, of which r²SCAN+rVV10 refined 1.", "barrier_meV_per_formula_unit": {"r²SCAN+rVV10": 45.4, "r²SCAN": 45.2, "PBEsol": 42.3, "LDA": 37.8, "HSE06": 41.9}, "r²SCAN+rVV10": {"barrier_eV_per_cell": 1.45, "barrier_over_the_lowest_uniform_one": 0.82, "rows_of_oxygen_at_the_top": {"under a fifth of the way": 0, "on their way": 8, "over four fifths of the way": 0}}, "top": {"r²SCAN+rVV10": {"a_b_c_A": [5.213, 5.087, 5.092], "volume_per_cation_site_A3": 33.76, "by_element": {"Sr": {"coordination": 7.4, "bond_A": 2.476, "bader_charge_e": 1.59}, "Hf": {"coordination": 6.4, "bond_A": 2.126, "bader_charge_e": 2.73}, "Zr": {"coordination": 6.5, "bond_A": 2.144, "bader_charge_e": 2.69}, "O": {"coordination": 3.3, "bond_A": 2.139, "bader_charge_e": -1.36}}, "mean_anion_shifts_from_fluorite_A": {"tetragonal_along_a": 0.285, "polar_along_c": -0.072, "antipolar_along_c": -0.051}}, "gap_eV": {"r²SCAN+rVV10": 4.52, "HSE06": 5.67}}}, "changes": {"from": "Hf0.5Zr0.5O2, stress-free", "the barrier to uniform reversal by the tetragonal structure, in meV per formula unit": {"r²SCAN+rVV10": -6.9, "PBEsol": -7.0, "LDA": -7.9, "HSE06": -8.7, "methods_agree_on_the_sign": "yes among these, but there is no value in r²SCAN"}, "the barrier to uniform reversal with the layers changing roles, in meV per formula unit": "Not compared, as the two cases' bands pass by different structures halfway.", "the barrier to uniform reversal across the cation planes, in meV per formula unit": {"r²SCAN+rVV10": -2.5, "r²SCAN": -4.4, "PBEsol": -4.3, "LDA": -3.3, "HSE06": -6.8, "methods_agree_on_the_sign": "yes"}, "the barrier on the lowest free path found, in meV per formula unit": {"methods_agree_on_the_sign": "yes", "note": "The two paths lead to different reversed states, by different routes, which the methods can rank differently."}, "the polarisation that reverses by the tetragonal structure, in μC/cm²": {"r²SCAN+rVV10": -5.4, "r²SCAN": -5.2, "PBEsol": -5.3, "LDA": -5.7, "methods_agree_on_the_sign": "yes"}, "the polarisation that reverses across the cation planes, in μC/cm²": {"r²SCAN+rVV10": -2.1, "r²SCAN": -2.1, "PBEsol": -1.9, "LDA": -1.7, "methods_agree_on_the_sign": "yes"}}, "r²SCAN+rVV10_structure_at_the_top_by_the_tetragonal_structure": {"cell_A": [[10.458, 0.0, 0.0], [0.0, 10.177, 0.0], [0.0, 0.0, 10.188]], "fractional_positions": {"Sr": "0.9899 0.9966 0.0140", "Hf": "0.9958 0.0058 0.5296; 0.0077 0.2518 0.7759; 0.9929 0.4943 0.5156; 0.0045 0.7497 0.2781; 0.2417 0.2475 0.5245; 0.2473 0.7533 0.5238; 0.5037 0.2441 0.2779; 0.5105 0.2561 0.7774; 0.4902 0.5100 0.0327; 0.4896 0.5013 0.5223; 0.5086 0.7442 0.2848; 0.7452 0.0197 0.7650; 0.7372 0.2430 0.0291; 0.7462 0.2516 0.5197; 0.7396 0.7424 0.0373", "Zr": "0.0057 0.2385 0.2693; 0.9920 0.5076 0.0266; 0.0222 0.7322 0.7601; 0.2516 0.0014 0.2707; 0.2626 0.0122 0.7795; 0.2404 0.2488 0.0243; 0.2535 0.5050 0.2776; 0.2665 0.5082 0.7815; 0.2380 0.7476 0.0307; 0.4937 0.0072 0.0307; 0.4903 0.0057 0.5267; 0.5131 0.7492 0.7751; 0.7536 0.0014 0.2761; 0.7555 0.5005 0.2755; 0.7600 0.5071 0.7747; 0.7568 0.7547 0.5295", "O": "0.1456 0.1229 0.1492; 0.1004 0.1125 0.3936; 0.1492 0.1074 0.6362; 0.1190 0.1301 0.8818; 0.0787 0.3567 0.1217; 0.1582 0.3618 0.3781; 0.0835 0.3517 0.6196; 0.1672 0.3671 0.8740; 0.1410 0.6088 0.1464; 0.1024 0.6174 0.3985; 0.1534 0.6168 0.6487; 0.1144 0.6175 0.8987; 0.1023 0.8504 0.1428; 0.1625 0.8602 0.3793; 0.0930 0.8539 0.6176; 0.1540 0.8644 0.8731; 0.3922 0.1412 0.1478; 0.3513 0.1325 0.3971; 0.3965 0.1406 0.6486; 0.3618 0.1422 0.8987; 0.3314 0.4012 0.1216; 0.4088 0.3879 0.3772; 0.3349 0.3930 0.6251; 0.4210 0.4008 0.8771; 0.3916 0.6435 0.1503; 0.3544 0.6324 0.3981; 0.4059 0.6378 0.6459; 0.3621 0.6432 0.8982; 0.3382 0.8997 0.1191; 0.4088 0.8859 0.3825; 0.3433 0.8899 0.6312; 0.4252 0.8988 0.8741; 0.6369 0.1128 0.1494; 0.6020 0.1179 0.3982; 0.6424 0.1379 0.6461; 0.6043 0.1234 0.8969; 0.5811 0.3584 0.1296; 0.6559 0.3616 0.3814; 0.5905 0.3814 0.6385; 0.6696 0.3645 0.8797; 0.6367 0.6137 0.1568; 0.6050 0.6178 0.4068; 0.6577 0.6400 0.6592; 0.6096 0.6256 0.9074; 0.5868 0.8590 0.1366; 0.6576 0.8633 0.3914; 0.6021 0.8880 0.6482; 0.7001 0.8792 0.8976; 0.8740 0.1448 0.1569; 0.8521 0.1231 0.4063; 0.8956 0.1343 0.6478; 0.8508 0.1449 0.8876; 0.8277 0.4005 0.1117; 0.9061 0.3812 0.3724; 0.8352 0.3935 0.6202; 0.9223 0.4090 0.8620; 0.8919 0.6310 0.1542; 0.8517 0.6261 0.4025; 0.9053 0.6251 0.6436; 0.8654 0.6597 0.8981; 0.8393 0.8737 0.1474; 0.9072 0.8784 0.3963; 0.8564 0.8839 0.6602"}}, "notes_on_the_results": {"doubts": ["In r²SCAN the band by the tetragonal structure settled on another way than in r²SCAN+rVV10, so its top (59.5 meV per formula unit) isn't counted as this route's barrier."]}, "run_times": ["tighter r²SCAN+rVV10 relaxations of the phases in our DFT code, 5 runs (95 atoms): 55 to 219 s each on 8 vCPUs (AMD EPYC, Intel Xeon).", "one route's r²SCAN+rVV10 relaxations and elastic bands in our DFT code, with starts and steps from PET-MAD, 2 runs (95 atoms): 1,054 to 1,071 s each on 4 vCPUs (AMD EPYC).", "one route's r²SCAN+rVV10 relaxations and elastic bands in our DFT code, with starts and steps from PET-MAD (95 atoms): 2,239 s on 8 vCPUs (AMD EPYC).", "a search for paths with PET-MAD, and its r²SCAN+rVV10 saddles in our DFT code, 2 runs (95 atoms): 719 to 970 s each on 16 vCPUs (AMD EPYC).", "r²SCAN+rVV10 single points in our DFT code, with a search for lower electronic states and Bader charges (95 atoms): 901 s on 16 vCPUs (AMD EPYC).", "the phases, bands and saddle relaxed again in r²SCAN, in our DFT code, with steps from PET-MAD (95 atoms): 4,603 s on 8 vCPUs (Intel Xeon).", "tighter r²SCAN relaxations of the phases in our DFT code (95 atoms): 297 s on 8 vCPUs (AMD EPYC).", "r²SCAN single points in our DFT code, with a search for lower electronic states (95 atoms): 343 s on 16 vCPUs (AMD EPYC).", "the phases, bands and saddle relaxed again in PBEsol, in our DFT code, with steps from PET-MAD (95 atoms): 1,404 s on 8 vCPUs (Intel Xeon).", "tighter PBEsol relaxations of the phases in our DFT code (95 atoms): 378 s on 8 vCPUs (AMD EPYC 9755).", "PBEsol single points in our DFT code, with a search for lower electronic states (95 atoms): 291 s on 16 vCPUs (Intel Xeon).", "the phases, bands and saddle relaxed again in LDA, in our DFT code, with steps from PET-MAD (95 atoms): 1,381 s on 8 vCPUs (AMD EPYC).", "tighter LDA relaxations of the phases in our DFT code (95 atoms): 144 s on 8 vCPUs (AMD EPYC).", "LDA single points in our DFT code, with a search for lower electronic states (95 atoms): 160 s on 16 vCPUs (AMD EPYC 9755).", "HSE06 single points in our DFT code, with a search for lower electronic states (95 atoms): 66 s on one H100.", "r²SCAN+rVV10 single points in our DFT code, with a search for lower electronic states and Berry phases (95 atoms): 932 s on 16 vCPUs (AMD EPYC).", "r²SCAN single points in our DFT code, with a search for lower electronic states and Berry phases (95 atoms): 1,047 s on 16 vCPUs (AMD EPYC 9R45).", "PBEsol single points in our DFT code, with a search for lower electronic states and Berry phases (95 atoms): 564 s on 16 vCPUs (AMD EPYC 9755).", "LDA single points in our DFT code, with a search for lower electronic states and Berry phases (95 atoms): 450 s on 16 vCPUs (AMD EPYC 9755)."]}